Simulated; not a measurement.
{"formula": "MgFeNpO6", "space_group": "P-31c", "property": "electric field gradients and quadrupole couplings", "method": {"name": "r²SCAN+U (U = 2.5 eV on Fe and 1 eV on Np)", "program": "dft", "known_error": "In our tests on 74 crystals, none a known magnet or with a U, 83 quadrupole couplings lay typically 10% from the measured ones, but small ones can be far off, and in four salts with nearly degenerate d orbitals Fe's Mössbauer splittings were mostly 1.6 to 3 times too large."}, "notes": ["The gradients are for atoms at rest. Vzz is the tensor's principal value of largest size. A coupling is the size of eQVzz/h, for the isotope's tabulated quadrupole moment Q (Stone, IAEA, INDC(NDS)-0833, 2021).", "Spin–orbit coupling is left out, which can move the gradients at and beside Np. In our tests it moved some heavy elements' by next to nothing, and Bi's in Bi₂Se₃ by over half.", "The gradients are those of the magnetic state, whose order, uneven filling of the orbitals or slight distortion can give a site a gradient or an asymmetry that the structure's symmetry forbids. Where it makes a site's atoms differ, the largest is given. An NQR line leaves out the hyperfine field of that order, which would split it.", "The remaining notes are on the crystal's structure and ground state.", "In our tests on oxides, the gap in r²SCAN with a U missed measured ones by 0.5 eV on average, and was about as often too wide as too narrow.", "With spin–orbit coupling a gap in r²SCAN+U is usually too narrow, so it needn't be nearer the real one than the gap without.", "r²SCAN+U can choose the wrong magnetic order, or give one to a crystal that really has none."], "caution": "The crystal's structure or ground state is in some doubt; see the notes after the results.", "structure": {"cell": {"a": 5.204, "c": 8.788}, "sites": [["Mg", "2c", "1/3", "2/3", 0.25], ["Fe", "2b", 0, 0, 0], ["Np", "2d", "2/3", "1/3", 0.25], ["O", "12i", 0.0092, 0.3352, 0.6283]], "relaxed_in": "r²SCAN+U (U = 2.5 eV on Fe and 1 eV on Np)", "starting_structure": "a calculated one from the Alexandria database"}, "values": {"sites": {"Mg": {"Vzz_1e21_V_per_m2": 0.46, "asymmetry": 0.01, "Vzz_axis": "along c", "isotope": "25Mg", "quadrupole_coupling_size_MHz": 2.22, "highest_NQR_line_MHz": 0.665}, "Fe": {"Vzz_1e21_V_per_m2": 0.27, "asymmetry": 0.04}, "Np": {"Vzz_1e21_V_per_m2": null}, "O": {"Vzz_1e21_V_per_m2": 5.09, "asymmetry": 0.63, "isotope": "17O", "quadrupole_coupling_size_MHz": 3.15, "highest_NQR_line_MHz": 0.886}}}, "ground_state": {"method": "r²SCAN+U", "program": "dft", "energy_above_hull_meV_per_atom": 176, "magnetic_order": "antiferromagnetic"}, "notes_on_the_results": {"notes": ["In 10²¹ V/m², Vzz comes out as +17.0 (asymmetry 0.06) at Np. That isn't given as a value, since the f shell may be partly filled, and this calculation can't be relied on for which of its orbitals are filled.", "The remaining notes are on the crystal's structure and ground state.", "A non-collinear magnetic order, of which none was calculated, is likely to be lower.", "The ground state's band edges weren't searched for again with spin–orbit coupling, so its gap with that may be too wide."]}, "run_times": {"this_property": ["r²SCAN+U single point with electric field gradients (36 atoms, 96 k-points, spin-polarised): 59 s on 16 vCPUs (Intel Xeon)."]}}